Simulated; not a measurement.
{"formula": "CuPtF6", "space_group": "P-1", "property": "band gap", "method": {"name": "HSE06, without phonons or spin–orbit coupling, but for the values that name the coupling", "program": "dft", "known_error": "In our tests on 44 magnetic insulators of 3d metals, HSE06 missed the measured gap, mostly an edge of absorption, by 0.7 eV on average, and was usually too wide."}, "notes": ["HSE06's band edges were sought on its k-mesh, at points where the ground state's bands lie at or near their edges, and where its own levels pointed to a narrower gap. So a place that symmetry doesn't fix is usually taken from those bands, and is only rough.", "Excitations within a partly filled d shell can absorb light far below this gap.", "That is with the moments along c, and is only an estimate, since a magnet's band edges may be other states in the two methods.", "Coordinates of k are in the reciprocal axes of the conventional cell.", "The remaining notes are on the crystal's structure and ground state.", "r²SCAN can choose the wrong magnetic order, or give one to a crystal that really has none."], "caution": "The crystal's structure or ground state is in some doubt; see the notes after the results.", "values": {"band_gap_eV": 3.54, "gap_type": "direct", "valence_top_at": "near k = (0.2, 0.21, 0.55)", "conduction_bottom_at": "near k = (0.2, 0.21, 0.55)", "least_direct_gap_eV": 3.54, "band_gap_with_spin_orbit_eV": 3.52, "sizes_of_the_largest_moments_within_atomic_spheres_μB": {"Cu": 0.84}}, "structure": {"cell": {"a": 4.918, "b": 4.906, "c": 9.628, "alpha": 75.81, "beta": 75.64, "gamma": 60.55}, "sites": [["Cu", "1a", 0, 0, 0], ["Cu", "1h", 0.5, 0.5, 0.5], ["Pt", "2i", 0.2242, 0.282, 0.2501], ["F", "2i", 0.0481, 0.3482, 0.8755], ["F", "2i", 0.147, 0.7527, 0.6261], ["F", "2i", 0.2015, 0.5519, 0.3749], ["F", "2i", 0.2561, 0.0017, 0.1266], ["F", "2i", 0.411, 0.6934, 0.8706], ["F", "2i", 0.4924, 0.9183, 0.3714]], "relaxed_in": "r²SCAN", "starting_structure": "a measured one from the Crystallography Open Database"}, "ground_state": {"method": "r²SCAN", "program": "dft", "energy_above_hull_meV_per_atom": 0, "band_gap_eV": 0.84, "band_gap_with_spin_orbit_eV": 0.81, "magnetic_order": "ferromagnetic", "kind_of_order_is_decided_in_this_method": false}, "notes_on_the_results": {"notes": ["Both edges belong to the minority spin.", "The valence bands are as high at a point near k = (0.15, 0.15, −0.39), to within 0.01 eV.", "The gap with spin–orbit coupling is HSE06's, less the 0.02 eV that the coupling takes from the gap in r²SCAN on this structure.", "The remaining notes are on the crystal's structure and ground state.", "The magnetic order is undecided, since the lowest states are too close to rank with confidence."]}, "run_times": {"this_property": ["HSE06 single point with band energies (16 atoms, 60 k-points, bands at 10 k-points, spin-polarised): 6.0 min on 16 vCPUs (AMD EPYC)."]}}